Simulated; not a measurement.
{"formula": "Ba3CdTa2O9", "space_group": "P-3m1", "property": "point defect", "of": {"defect": "F on O's site", "site": ["O", "6i", 0.1767, 0.8233, 0.6864]}, "method": {"name": "r²SCAN supercell at one k-point, searched from several starting structures in PBEsol, corrected for its size, and set against HSE06's band edges", "program": "VASP 6.6.1, with our DFT code for the band edges and the permittivity, and pydefect 0.10.1 for the correction"}, "notes": ["Charges from +1 to −1 were calculated, in a supercell of 90 atoms whose images lie 10.2 Å apart. There, at one mean-value k-point, away from Γ, VASP relaxed eleven defect structures with PBEsol, and then, with r²SCAN, the best at each charge that the defect held. A relaxation stops, often at its first step in the second functional, once it is predicted to gain under 4 meV more in the first or 8 meV in the second, and that gain is counted. One that runs out of steps may have up to 50 meV left. The size correction (after Kumagai and Oba) uses a static permittivity of 32 to 52 by axis. Of two sites it is on the one that is lowest at a charge of +1, by 0.33 eV in PBEsol. Its other charges were started only there, and on another site its levels may differ.", "Only the nearest neighbours are listed, so longer bonds may be left out. In such a compound of Ta, HSE06's gap may be too wide as well as too narrow, and the levels' depths err with it. The edges' error also passes into the formation energies of charged states, and of those with a shallow or localised carrier.", "The remaining notes are on the crystal's structure and ground state.", "In a wide-gap oxide of Ti, V, Nb, Ta, Mo or W, the gap in r²SCAN is typically 0 to 15% below the measured edge of absorption, by our tests.", "With spin–orbit coupling a gap in r²SCAN is usually too narrow, so it needn't be nearer the real one than the gap without."], "caution": "Some of these results are doubtful; see the notes after them.", "values": {"host_band_gap_eV": 5.09, "stable_charges": [1, 0], "further_charges_may_be_stable": true, "transition_levels": [{"charges": "+1/0", "above_valence_band_eV": null, "below_conduction_band_eV": null}], "formation_energy_with_fermi_level_at_valence_band_top_eV": {"+1": -2.57, "0": null}, "formation_energy_with_fermi_level_in_mid_gap_eV": -0.02, "growth_for_these_energies": {"favours_the_defect": "most", "chemical_potentials_from_elements_at_0_K_eV": {"F": -4.24, "O": -2.74}, "in_equilibrium_with": ["elemental Cd", "solid Ba₅Ta₄O₁₅ from the Materials Project", "solid BaF₂ from the Materials Project", "solid BaTa₂O₆ (structure by analogy)"]}}, "structure": {"cell": {"a": 5.885, "c": 7.273}, "sites": [["Ba", "1a", 0, 0, 0], ["Ba", "2d", "1/3", "2/3", 0.3369], ["Cd", "1b", 0, 0, 0.5], ["Ta", "2d", "1/3", "2/3", 0.832], ["O", "3e", 0.5, 0, 0], ["O", "6i", 0.1767, 0.8233, 0.6864]], "relaxed_in": "r²SCAN", "starting_structure": "a calculated one from the Materials Project"}, "ground_state": {"method": "r²SCAN", "program": "our DFT code", "energy_above_hull_meV_per_atom": 0, "magnetic_order": "none"}, "notes_on_the_results": {"notes": ["Aligned by the mean electrostatic potential, HSE06's valence-band top lies 0.74 eV below r²SCAN's, and its conduction-band bottom 0.28 eV above r²SCAN's, whose gap is 4.07 eV with the supercell's settings. These values leave out spin–orbit coupling, which narrows the ground state's gap by 0.14 eV. Unless it is said below, a deep level stays put while those edges move, so its depth changes by that edge's shift.", "The level (+1/0) isn't settled: at a charge of 0, the search for a trapped electron found only one that has at most a quarter of its orbital on any one atom, and whose depth this method can't give. Such a carrier can still be a small polaron that one atom shares with its neighbours. By r²SCAN or r²SCAN+rVV10, with the self-interaction taken out, most that we examined had over two thirds of their orbital on seven atoms. It isn't known whether the defect can turn negative.", "At a charge of +1, it has 1 Ta at 2.13 Å, 1 Cd at 2.31 Å and 3 Ba at 2.88 to 3.01 Å, where O had 1 Ta at 1.92 Å, 1 Cd at 2.25 Å and 3 Ba at 2.91 to 2.95 Å.", "At a charge of −1 the extra electrons spread widely from each of the search's usual starting structures that settled in PBEsol, whose conduction band lies too low. So four distorted starting structures were relaxed again at a k-point where that band lies 0.16 eV higher. None gave a settled structure with those electrons localised in the gap. A DX centre isn't ruled out.", "These further numbers aren't settled. At a charge of 0 the search for a trapped electron found one that is bound by 0.36 eV, but only 24% of it lies on its leading atom. The distortion that traps the electron costs 0.46 eV, so that its light would peak at 4.27 eV.", "These numbers aren't settled, and are only for information. With the Fermi level at the valence-band top, the formation energy came out at 2.52 eV or less at a charge of 0. A bound isn't a run's energy, but that of the next charge with a weakly bound carrier added.", "F₂ and O₂ are taken as no richer than at 1000 K and 1 bar, and all else is at 0 K. With the Fermi level less than 2.57 eV above the valence-band top its energy is below zero, so it would form until it had pushed the Fermi level back."], "on_the_method": {"known_error": "Twenty donors' levels were 0.15 eV from measured ones on average, but the seven deeper than 0.1 eV were 0.4 off and the worst 1.4; formation energies were 0.5 eV off for Schottky and Frenkel pairs, nearly all in halides, and a like calculation of neutral oxygen vacancies was 0.8 eV off."}}, "run_times": {"this_property": ["Our DFT code, r²SCAN single point (15 atoms, 4×4×4 k-mesh): 4 s on 4 vCPUs (AMD EPYC 9R45).", "Our DFT code, HSE06 single point with band energies (15 atoms, 36 k-points, bands at 3 k-points): 76 s on 16 vCPUs (Intel Xeon).", "Our DFT code, r²SCAN single point with band energies (15 atoms, 100 k-points, bands at 4 k-points): 16 s on 4 vCPUs (Intel Xeon).", "Our DFT code, r²SCAN DFPT Γ-point phonons, permittivity and Born charges with their ground state (15 atoms, 4×4×4 k-mesh, further k-points of its own for the field's response): 34 s on 16 vCPUs (AMD EPYC).", "pydefect, finite-size charge corrections, 13 runs: 1 to 4 s each on 4 vCPUs, summing to 34 s.", "Its runs, timed or not, include those on the perfect crystal, and any on an element, but not those behind its hull of competing phases."]}}